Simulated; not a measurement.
{"material": "amorphous Si₈₀Na₁₅Zn₅ oxide", "family": "silicate glasses and oxynitrides", "design": {"base": "Si", "second": "Na", "second_percent": 15, "third": "Zn", "third_percent": 5, "fourth": null, "fourth_percent": 0, "nitrogen": 0}, "nominal_atomic_percent": {"Na": 5.5, "O": 63.3, "Si": 29.36, "Zn": 1.83}, "method": "One cell of this glass, which learned potentials quenched from the melt and DFT then relaxed. One cell's values scatter about the glass's. Springs kept the hot anions from pairing. So fast a quench leaves more disorder than a real glass has, and the composition may really crystallise or unmix. VASP then calculated the cells in r²SCAN+rVV10 at one k-point, without spin. A cell counts as relaxed if no force is over 0.15 eV/Å. A learned potential proposes how the ions follow a strain or a field, and directions in which it slides are pinned. That can leave one cell's modulus a fifth too high. The moduli are Voigt's averages, an upper bound. Neighbours are counted within 1.32 times the cation's usual distance to its three nearest anions, and their means are over the cations. The mean bond length averages each kind of bond's median. The formation energy is from the elements' crystals and molecules, whose runs had their own cutoff and k-meshes, with no correction. The electrons' responses are plain r²SCAN's. The spectrum is of independent electrons on a finer mesh, with the empty bands raised by HSE06's shift. Tauc's line is fitted where α is 30,000 to 200,000 per cm, and no gap is given where it ends well below the cells' lowest transitions. The index is at 633 nm, from ε∞ in a finite field, with that spectrum's dispersion.", "check_against_measurements": {"summary": "Against measurements on dense films and bulk glasses of oxides and oxynitrides, this method's mean error, and its root-mean-square error in a change, were: density 1% low and 5% (45 cases); Young's modulus 18% low and 21% (29 cases); index 1% high and 3% (34 cases); dielectric constant κ 3% low and 37% (76 cases); Tauc gap 13% low and 23% (31 cases, and 1 with no value). Over amorphous materials of all sorts, they were 1% high and 2% for 50 bond lengths, and 1% high and 13% for 53 coordination numbers. No formation energy or thermal conductivity was compared.", "properties": {"density": {"bar": "met", "least_change_taken_as_resolved": "12%"}, "Young's modulus": {"bar": "missed, with an error in a change of 21% (23% among films), against a bar of 11% and 64% for predicting no change", "least_change_taken_as_resolved": "26%"}, "refractive index": {"bar": "missed, with an error in a change of 4.1% among films, against a bar of 3.5% and 19% for predicting no change", "least_change_taken_as_resolved": "7%"}, "dielectric constant κ": {"bar": "missed, with an error in a change of 37% (45% among films), against a bar of 15% and 90% for predicting no change", "least_change_taken_as_resolved": "45%"}, "Tauc gap": {"bar": "missed, with an error in a change of 23%, against a bar of 9% and 39% for predicting no change", "least_change_taken_as_resolved": "26%"}, "mean bond length": {"bar": "missed, with an error in a change of 2.7% among films, against a bar of 2% and 22% for predicting no change", "least_change_taken_as_resolved": "4%"}, "mean coordination number": {"bar": "missed, with an error in a change of 13% (15% among films), against a bar of 10% and 69% for predicting no change", "least_change_taken_as_resolved": "17%"}}}, "atoms_in_the_cell": {"Na": 6, "O": 63, "Si": 29, "Zn": 2}, "density_g_per_cm3": 2.502, "youngs_modulus_gpa": 61.825, "mean_coordination": 4.297, "mean_bond_length_angstrom": 1.825, "formation_energy_ev_per_atom": -2.848, "static_dielectric_constant": 5.323, "refractive_index": 1.511, "tauc_gap_ev": 5.948, "bulk_modulus_gpa": 37.322, "shear_modulus_gpa": 25.257, "electronic_dielectric_constant": 2.255, "hse06_gap_between_levels_at_gamma_ev": 5.013, "failures": [], "structure_from_the_learned_potential": {"cubic_cell_side_angstrom": 11.141, "positions_angstrom": {"Na": [[5.959, 5.111, 2.37], [8.407, 7.103, 8.73], [3.229, 6.935, 6.306], [3.189, 3.419, 4.65], [9.462, 5.006, 0.079], [10.218, 10.608, 1.912]], "O": [[0.034, 6.855, 1.705], [5.949, 11.125, 9.816], [0.034, 9.158, 0.303], [0.756, 10.704, 3.543], [10.603, 7.946, 5.609], [1.807, 5.308, 3.035], [9.084, 5.865, 6.275], [4.008, 5.5, 4.523], [1.711, 0.383, 8.095], [8.305, 7.432, 4.366], [0.298, 2.68, 7.763], [6.45, 5.055, 9.467], [10.75, 7.543, 8.221], [8.072, 1.637, 5.614], [2.429, 7.579, 4.136], [10.491, 5.897, 4.033], [5.407, 0.238, 2.402], [8.868, 8.855, 2.154], [1.486, 9.092, 6.783], [6.609, 5.546, 6.933], [10.68, 1.692, 1.464], [4.048, 9.907, 4.116], [2.718, 2.472, 6.89], [3.494, 10.662, 6.6], [3.694, 9.089, 8.413], [8.045, 9.9, 8.716], [6.066, 8.489, 9.308], [6.984, 2.103, 3.266], [5.211, 0.999, 4.894], [10.277, 10.809, 9.732], [7.123, 7.305, 1.846], [9.083, 1.076, 7.952], [2.27, 3.607, 9.204], [1.003, 6.858, 10.397], [3.945, 6.543, 2.079], [4.239, 1.844, 9.031], [1.899, 6.267, 7.854], [6.522, 1.567, 7.762], [1.192, 0.343, 11.098], [1.988, 2.605, 1.046], [8.282, 3.549, 7.359], [10.794, 4.266, 2.066], [4.825, 4.218, 0.195], [10.157, 9.9, 7.238], [9.447, 2.626, 3.619], [7.647, 4.131, 4.866], [6.541, 2.517, 10.213], [4.621, 9.039, 1.655], [0.592, 1.024, 5.808], [4.545, 4.12, 7.772], [2.183, 8.241, 1.237], [6.522, 9.225, 3.564], [1.499, 9.493, 9.283], [8.927, 7.236, 10.884], [4.676, 6.67, 8.231], [0.834, 2.35, 3.614], [4.488, 2.738, 2.895], [2.776, 0.979, 4.465], [7.456, 4.4, 0.731], [4.063, 7.555, 10.675], [7.435, 9.459, 0.135], [11.034, 4.995, 9.085], [0.066, 2.729, 10.348]], "Si": [[6.852, 9.799, 9.811], [1.179, 0.92, 4.305], [5.175, 9.868, 2.907], [2.411, 9.996, 7.859], [10.721, 2.765, 2.677], [8.03, 2.625, 4.34], [5.553, 5.317, 8.162], [7.98, 1.952, 7.195], [0.717, 6.436, 8.83], [5.46, 1.574, 3.342], [3.745, 7.807, 1.084], [4.531, 7.974, 9.181], [0.539, 10.244, 10.302], [7.686, 8.207, 3.102], [9.404, 10.713, 8.398], [11.098, 8.6, 7.017], [8.163, 8.12, 0.764], [1.321, 1.601, 7.124], [6.343, 4.052, 10.829], [0.782, 7.739, 0.559], [5.813, 1.492, 9.229], [0.637, 3.555, 9.085], [3.457, 3.04, 8.257], [3.912, 0.052, 5.175], [3.102, 6.256, 3.496], [7.889, 4.761, 6.352], [0.796, 1.857, 0.369], [9.636, 6.791, 5.054], [0.264, 5.624, 2.729]], "Zn": [[3.72, 3.141, 1.171], [1.802, 9.204, 3.769]]}}, "structure_relaxed_by_dft": {"cubic_cell_side_angstrom": 11.154, "positions_angstrom": {"Na": [[5.959, 5.116, 2.352], [8.423, 7.128, 8.75], [3.243, 6.943, 6.314], [3.192, 3.418, 4.664], [9.493, 5.03, 0.094], [10.237, 10.617, 1.934]], "O": [[0.037, 6.854, 1.702], [5.96, 11.146, 9.826], [0.032, 9.169, 0.305], [0.762, 10.709, 3.551], [10.611, 7.957, 5.618], [1.811, 5.317, 3.041], [9.098, 5.873, 6.29], [4.024, 5.496, 4.536], [1.72, 0.388, 8.106], [8.321, 7.43, 4.366], [0.293, 2.682, 7.771], [6.457, 5.072, 9.478], [10.771, 7.551, 8.23], [8.081, 1.647, 5.611], [2.446, 7.586, 4.139], [10.508, 5.898, 4.041], [5.422, 0.235, 2.412], [8.874, 8.867, 2.159], [1.487, 9.108, 6.787], [6.611, 5.546, 6.936], [10.69, 1.69, 1.46], [4.047, 9.928, 4.121], [2.717, 2.477, 6.892], [3.498, 10.68, 6.614], [3.694, 9.099, 8.43], [8.064, 9.91, 8.746], [6.068, 8.507, 9.313], [6.97, 2.137, 3.274], [5.211, 1.011, 4.901], [10.298, 10.833, 9.744], [7.129, 7.307, 1.848], [9.089, 1.076, 7.96], [2.272, 3.607, 9.209], [1.003, 6.87, 10.406], [3.946, 6.541, 2.082], [4.242, 1.844, 9.033], [1.914, 6.281, 7.869], [6.526, 1.569, 7.76], [1.203, 0.342, 11.116], [1.986, 2.608, 1.055], [8.291, 3.552, 7.369], [10.811, 4.269, 2.064], [4.85, 4.223, 0.206], [10.173, 9.913, 7.253], [9.446, 2.633, 3.606], [7.662, 4.147, 4.875], [6.546, 2.533, 10.204], [4.621, 9.042, 1.666], [0.59, 1.024, 5.818], [4.551, 4.123, 7.788], [2.186, 8.243, 1.226], [6.521, 9.224, 3.575], [1.498, 9.509, 9.294], [8.953, 7.251, 10.904], [4.683, 6.679, 8.24], [0.82, 2.345, 3.621], [4.467, 2.735, 2.892], [2.775, 0.98, 4.478], [7.486, 4.407, 0.725], [4.078, 7.56, 10.692], [7.425, 9.459, 0.143], [11.055, 5.003, 9.097], [0.072, 2.729, 10.359]], "Si": [[6.859, 9.812, 9.826], [1.177, 0.918, 4.313], [5.178, 9.877, 2.914], [2.414, 10.009, 7.869], [10.728, 2.766, 2.675], [8.035, 2.641, 4.339], [5.559, 5.325, 8.17], [7.989, 1.953, 7.197], [0.723, 6.446, 8.84], [5.455, 1.583, 3.343], [3.75, 7.808, 1.089], [4.535, 7.982, 9.192], [0.541, 10.257, 10.318], [7.692, 8.21, 3.109], [9.417, 10.729, 8.411], [11.112, 8.612, 7.023], [8.17, 8.128, 0.77], [1.318, 1.602, 7.133], [6.367, 4.062, 10.836], [0.778, 7.747, 0.559], [5.819, 1.497, 9.229], [0.637, 3.557, 9.094], [3.46, 3.04, 8.26], [3.916, 0.057, 5.188], [3.112, 6.252, 3.508], [7.903, 4.768, 6.364], [0.797, 1.856, 0.372], [9.652, 6.794, 5.062], [0.265, 5.627, 2.734]], "Zn": [[3.712, 3.161, 1.162], [1.829, 9.222, 3.781]]}}, "run_times": ["melt and quench on the learned potential PET-MAD-S 1.6 (with VASP's single points, to correct its pressure), 6 runs (97 to 103 atoms): 7,587 to 8,446 s each on 4 vCPUs (AMD EPYC).", "r²SCAN+rVV10 relaxation in VASP, 6 runs (97 to 103 atoms): 461 to 1,259 s each on 16 vCPUs (AMD EPYC, Intel Xeon).", "r²SCAN response to a field in VASP, 4 runs (97 to 103 atoms): 1,362 to 1,969 s each on 16 vCPUs (AMD EPYC, Intel Xeon).", "r²SCAN+rVV10 force constants in VASP, 4 runs (97 to 103 atoms): 1,179 to 1,460 s each on 16 vCPUs (AMD EPYC, Intel Xeon).", "r²SCAN+rVV10 elastic constants in VASP, 6 runs (97 to 103 atoms): 1,541 to 2,116 s each on 16 vCPUs (AMD EPYC, Intel Xeon).", "HSE06 levels in VASP, 4 runs (97 to 103 atoms): 175 to 893 s each on 16 vCPUs (AMD EPYC, Intel Xeon).", "r²SCAN optical spectrum in VASP, 4 runs (97 to 103 atoms): 430 to 889 s each on 16 vCPUs (AMD EPYC, Intel Xeon).", "r²SCAN response to a field in VASP (again, by damped steps, as the Born charges had missed their sum rule), 2 runs (97 to 100 atoms): 1,471 to 1,617 s each on 16 vCPUs (AMD EPYC, Intel Xeon)."]}